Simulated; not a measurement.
{"formula": "ErCuO3", "space_group": "Pbcm", "property": "electric field gradients and quadrupole couplings", "method": {"name": "r²SCAN", "program": "our DFT code", "known_error": "In our tests on 74 crystals, 83 quadrupole couplings of various elements lay typically 10% from the measured ones, and within 25% four times in five, though small ones can be far off."}, "notes": ["The gradients are for atoms at rest. Vzz is the tensor's principal value of largest size. A coupling is the size of eQVzz/h, for the isotope's tabulated quadrupole moment Q (Stone, IAEA, INDC(NDS)-0833, 2021). A site's number counts its element's sites in the structure's order.", "Any hyperfine field from the 4f moments of Er is left out.", "The remaining notes are on the crystal's structure and ground state.", "Er is calculated as trivalent, with its 4f electrons held in the core, so their moment and levels are left out. Its PAW file is pslibrary's, regenerated with an added f projector that was set by agreement with VASP.", "In our tests on oxides and fluorides of Cu or Ag that is beyond divalent, the gap in r²SCAN was typically 45 to 65% narrower than HSE06's, which may itself be too wide."], "caution": "Some of these results are doubtful; see the notes after them.", "values": {"sites": {"Er": {"Vzz_1e21_V_per_m2": null}, "Cu": {"Vzz_1e21_V_per_m2": -9.23, "asymmetry": 0.05, "Vzz_axis": "at 86° to its shortest bond (to O)", "isotope": "63Cu", "quadrupole_coupling_size_MHz": 49.1, "highest_NQR_line_MHz": 24.6}, "O1": {"Vzz_1e21_V_per_m2": -10.1, "asymmetry": 0.89, "isotope": "17O", "quadrupole_coupling_size_MHz": 6.24, "highest_NQR_line_MHz": 1.68}, "O2": {"Vzz_1e21_V_per_m2": 11.8, "asymmetry": 0.18, "isotope": "17O", "quadrupole_coupling_size_MHz": 7.31, "highest_NQR_line_MHz": 2.18}}}, "structure": {"cell": {"a": 3.701, "b": 12.083, "c": 5.239}, "sites": [["Er", "4d", 0.2442, 0.0815, 0.25], ["Cu", "4d", 0.419, 0.8267, 0.25], ["O", "4c", 0.336, 0.25, 0], ["O", "8e", 0.2452, 0.5807, 0.5099]], "relaxed_in": "r²SCAN", "starting_structure": "a calculated one from the Alexandria database"}, "ground_state": {"method": "r²SCAN", "program": "our DFT code", "energy_above_hull_meV_per_atom": 12, "magnetic_order_without_4f_moments": "none"}, "notes_on_the_results": {"notes": ["In 10²¹ V/m², Vzz comes out as −7.34 (asymmetry 0.80) at Er. That isn't given as a value, since the 4f electrons are frozen as a round shell, which leaves out their own gradient.", "Among the atoms of Cu, Vzz lies along 2 different directions.", "By Löwdin's projections, Cu's d orbitals hold 9.16 electrons, and dxy + dx²−y² − (dxz + dyz)/2 − dz² is −0.66, with z along the axis of Vzz. These counts move charge from anions to cations, so they compare only between sites with like neighbours, and to about 0.03 electron. A positive imbalance makes Vzz more positive, but uneven p orbitals, which aren't counted, often outweigh it.", "Where the asymmetry is near 1, Vzz's sign and axis say little.", "The remaining notes are on the crystal's structure and ground state.", "Learned potentials relaxed some other structures of this formula and put them higher, and DFT didn't calculate them, so one may still be lower."]}, "run_times": {"this_property": ["Our DFT code, r²SCAN single point with electric field gradients (20 atoms, 180 k-points): 34 s on 4 vCPUs (Intel Xeon).", "Our DFT code, r²SCAN single point (20 atoms, 180 k-points): 44 s on 4 vCPUs (Intel Xeon).", "Together these used 5.2 vCPU-minutes."]}}